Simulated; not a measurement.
{"formula": "CsDy(C2O4)(SO4)·H2O", "space_group": "P2_1/c", "property": "refractive index and optical absorption", "method": {"name": "r²SCAN+rVV10 by independent particles, moved to HSE06's gap, without excitons, local fields, phonons or spin–orbit coupling", "program": "our DFT code", "known_error": "We have no test with 4f electrons held in the core, and in our tests on 54 other crystals with direct gaps over 1.2 eV, it missed the refractive index measured below the gap by 3% on average."}, "notes": ["Local fields, which are strong in a molecule or a molecular ion, would lower the index most along its bonds, and can halve the birefringence, though they hardly changed a carbonate's. The 4f electrons of Dy are held in the core, so every transition from or to them is missing, and the real crystal can absorb light below these onsets.", "The remaining notes are on the crystal's structure and ground state.", "Dy is calculated as trivalent, with its 4f electrons held in the core, so their moment and levels are left out. Its PAW file is pslibrary's, regenerated with an added f projector that was set by agreement with VASP.", "The gap in r²SCAN+rVV10 is usually too narrow, but the 4f levels that are left out, above all Pr's and Tb's, can really lie inside a wide gap, and make the real one narrower still."], "values": {"refractive_index_at_long_wavelengths": 1.62, "electronic_permittivity": 2.63, "refractive_index_at_589_nm": 1.63, "refractive_index_at_589_nm_by_polarisation": {"at 34° from c": 1.58, "along b": 1.62, "at 51° from a": 1.69}, "birefringence_at_long_wavelengths": 0.103, "birefringence_at_589_nm": 0.11, "abbe_number": 63, "onset_of_direct_absorption_at_1_per_μm_eV": 5.34, "onset_above_band_gap_eV": 0.09, "onset_of_direct_absorption_at_10_per_μm_eV": 6.7, "direct_absorption_at_589_nm_per_μm": 0, "efficiency_of_an_ideal_solar_cell_0.5_μm_thick_by_direct_absorption_percent": 0.0}, "structure": {"cell": {"a": 8.047, "b": 11.855, "c": 9.158, "beta": 107.4}, "sites": [["Cs", "4e", 0.0651, 0.1821, 0.0908], ["Dy", "4e", 0.3654, 0.594, 0.1723], ["H", "4e", 0.3294, 0.1346, 0.4333], ["H", "4e", 0.4234, 0.2501, 0.4435], ["C", "4e", 0.0409, 0.0481, 0.4663], ["C", "4e", 0.4291, 0.0459, 0.9785], ["S", "4e", 0.2883, 0.6195, 0.7825], ["O", "4e", 0.0594, 0.6105, 0.1312], ["O", "4e", 0.1377, 0.558, 0.6883], ["O", "4e", 0.2035, 0.0579, 0.519], ["O", "4e", 0.255, 0.6632, 0.9233], ["O", "4e", 0.3114, 0.0349, 0.855], ["O", "4e", 0.3286, 0.7165, 0.6968], ["O", "4e", 0.3929, 0.1826, 0.3801], ["O", "4e", 0.446, 0.1257, 0.0737], ["O", "4e", 0.4434, 0.5448, 0.8299]], "relaxed_in": "r²SCAN+rVV10", "starting_structure": "a measured one from the Crystallography Open Database"}, "ground_state": {"method": "r²SCAN+rVV10", "program": "our DFT code", "energy_above_hull_meV_per_atom": 11, "magnetic_order_without_4f_moments": "none"}, "notes_on_the_results": {"notes": ["Every transition is moved up by 1.35 eV, which makes the least direct gap 5.26 eV, as in HSE06. That is also its band gap.", "The transition across r²SCAN+rVV10's least direct gap, at Γ, is weak: its Kane energy 2|p|²/m is 0.01 eV, as a mean over polarisations. The first transition at that point whose mean Kane energy is 1 eV or more lies 1.56 eV higher.", "Some polarisation reaches 1 per μm at 5.30 eV, and at 5.51 eV all of them do, a spread of 0.22 eV. The first polarisation lies at 29° from a and the last at 17° from c, 84° apart. In between, the strongest absorption falls back to 1.8 per μm, at 5.44 eV.", "Up to 12 eV, the mean ε₂, smoothed by 0.1 eV, has peaks of 0.21 at 6.0 eV, 1.7 at 6.9 eV, 0.39 at 8.4 eV and 2.3 at 9.3 eV.", "The onsets share the error of HSE06's gap. In our tests on crystals other than halides to which it gave 4 to 6 eV, HSE06 missed 14 measured band gaps by 0.4 eV on average, nearly always too narrow, and 28 edges of absorption by as much, either way."]}, "run_times": {"this_property": ["Our DFT code, HSE06 single point with band energies (64 atoms, 8 k-points, bands at 4 k-points): 8.1 min on 32 vCPUs (Intel Xeon).", "Our DFT code, r²SCAN+rVV10 single point with independent-particle optics (64 atoms, 20 k-points, 10-point k-mesh for the optics, 382 bands, k·p interpolation between the k-points): 3.1 min on 16 vCPUs (Intel Xeon).", "Our DFT code, r²SCAN+rVV10 single point with independent-particle optics (64 atoms, 20 k-points, 1 k-point for the optics, 126 empty bands): 86 s on 16 vCPUs (Intel Xeon).", "Together these used 5.6 vCPU-hours."]}}